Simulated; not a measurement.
{"formula": "LaMgPd4Ga2", "space_group": "R-3m", "property": "Bader charges", "method": {"name": "r²SCAN, with Bader's analysis of the density", "program": "our DFT code", "known_error": "In our tests on over 100 crystals, our DFT code's and VASP's mean charges of an element differed by 0.01 e in the median, and by about 0.3 e at most, in perchlorates, where our DFT code's match a calculation with all the electrons."}, "notes": ["Sites are numbered by element in the order of the structure's list, and are given only where an element's atoms differ by 0.05 e or more.", "A Bader charge is not an oxidation state: in a salt it's usually smaller, and in an alloy it also counts how the atoms share the space.", "Our own script averages the atoms' charges, and gives any maximum of the density on a bond between two like atoms of a non-metal or metalloid to those atoms.", "Electrons between the atoms, as in an electride, count as an atom's unless the density has a maximum there."], "values": {"mean_charges_e": {"La": 1.56, "Mg": 1.6, "Pd": -0.94, "Ga": 0.3}, "charges_of_unlike_sites_e": {"Pd1": -0.86, "Pd2": -1.03}, "mean_basin_volumes_Å3": {"La": 22.4, "Mg": 5.1, "Pd": 21.3, "Ga": 15.0}}, "structure": {"cell": {"a": 4.325, "c": 26.448}, "sites": [["La", "3a", 0, 0, 0], ["Mg", "3b", 0, 0, 0.5], ["Pd", "6c", 0, 0, 0.1317], ["Pd", "6c", 0, 0, 0.4032], ["Ga", "6c", 0, 0, 0.2366]], "relaxed_in": "r²SCAN", "starting_structure": "a calculated one from the Alexandria database"}, "ground_state": {"method": "r²SCAN", "program": "our DFT code", "energy_above_hull_meV_per_atom": 51, "magnetic_order": "none"}, "run_times": {"this_property": ["Our DFT code, r²SCAN single point with Bader charges (8 atoms, 722 k-points): 32 s on 4 vCPUs (AMD EPYC)."]}}